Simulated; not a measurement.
{"formula": "Cu3Mo2O9", "space_group": "Pnma", "property": "vacancy", "of": {"defect": "Mo vacancy", "charge": 0}, "method": {"name": "r²SCAN supercell, relaxed in a fixed cell", "program": "dft", "known_error": "In 25 pure metals the vacancy's energy was 0.3 eV from the measured one on average and up to 1.1 eV off, and five vacancies other than O's in compounds with a gap were 0.2 to 1.1 eV too low; no alloy or metallic compound was checked, and of magnetic compounds only two oxides, whose O vacancies were 0.3 and 0.9 eV too high."}, "notes": ["Those differ slightly, which adds to the error of any difference between the runs, and can by itself fail a check.", "Only the neutral defect was calculated, though in a crystal with a gap a charged one may cost less.", "An element's sites are numbered in the order in which the structure lists them.", "The remaining notes are on the crystal's structure and ground state.", "A real form can lie above another if it is made at high pressure or temperature. DFT can also misrank two forms, as r²SCAN puts rutile above anatase, and hcp Co above bcc.", "r²SCAN can choose the wrong magnetic order, or give one to a crystal that really has none."], "caution": "The crystal's structure or ground state is in some doubt; see the notes after the results.", "values": {"formation_energy_with_its_atom_put_in_its_element_eV": null, "element_as": null, "change_of_net_moment_muB": null}, "structure": {"cell": {"a": 7.776, "b": 6.836, "c": 14.595}, "sites": [["Cu", "4a", 0, 0, 0], ["Cu", "4c", 0.156, 0.25, 0.1344], ["Cu", "4c", 0.3022, 0.25, 0.9327], ["Mo", "4c", 0.1379, 0.25, 0.3813], ["Mo", "4c", 0.2493, 0.25, 0.6583], ["O", "4c", 0.0435, 0.25, 0.607], ["O", "4c", 0.0932, 0.25, 0.0066], ["O", "4c", 0.176, 0.25, 0.2625], ["O", "4c", 0.2232, 0.25, 0.7749], ["O", "4c", 0.4185, 0.25, 0.0975], ["O", "8d", 0.1279, 0.5373, 0.1231], ["O", "8d", 0.2313, 0.0358, 0.431]], "relaxed_in": "r²SCAN", "starting_structure": "a calculated one from the Materials Project"}, "ground_state": {"method": "r²SCAN", "program": "dft", "energy_above_hull_meV_per_atom": 10, "magnetic_order": "antiferromagnetic"}, "notes_on_the_results": {"notes": ["Its energy isn't settled. Of the 68 atoms over 5.3 Å away, it moves 1 by more than the 0.5 Å that is allowed. The largest such move is O's 0.52 Å, so the supercell may be too small for it, or the crystal unstable. In a supercell of 112 atoms that repeats every 10.4 Å, the calculation gave 10.64 eV for the vacancy on Mo1, against bcc Mo (space group Im-3m). The cell's net moment changed by 2.00 μB. A lone vacancy's energy in this crystal may be very different, so nothing here counts as a value. A learned potential (PET-OMat) gave DFT its first guess. 12 further starting structures for DFT, on two of the sites, had a new bond or two between the vacancy's anions. One of those gave the lowest form. Such a starting structure might lower another site too.", "The remaining notes are on the crystal's structure and ground state.", "The crystal's relaxation began in space group Pna2_1 with 56 atoms in the primitive cell, and ended within 0.03 Å of the higher symmetry of space group Pnma.", "Another structure of this formula, one from the Materials Project in space group P-1, lies 7 meV per atom below the crystal.", "In its magnetic order, a distortion shifts atoms by up to 0.01 Å, which is averaged out in the structure that is given.", "Without a U, the gap in r²SCAN of a compound with moments on an open d shell can be several times too narrow."]}, "run_times": {"this_property": ["The learned potential PET-OMat, relaxations of a supercell with a vacancy (111 atoms, 4 defect positions): 6.3 min on 16 vCPUs (AMD EPYC).", "r²SCAN relaxation in a fixed cell, 15 runs (4 k-points, spin-polarised): from 3.0 min (112 atoms, 8 steps) to 8.5 min (111 atoms, 12 steps) on 16 vCPUs (AMD EPYC), summing to 83 min.", "r²SCAN single point, 11 runs (spin-polarised): from 28 s (56 atoms, 8 k-points) to 4.2 min (111 atoms, 4 k-points) on 16 vCPUs (AMD EPYC), summing to 26 min.", "r²SCAN relaxation in a fixed cell, with its SCF unconverged (111 atoms, 4 k-points, spin-polarised): 12 min on 16 vCPUs (AMD EPYC).", "r²SCAN relaxation in a fixed cell (111 atoms, 4 k-points, spin-polarised, 16 steps): 4.4 h on 32 vCPUs (AMD EPYC).", "r²SCAN relaxation in a fixed cell (111 atoms, 4 k-points, spin-polarised, 17 steps): 63 min on 16 vCPUs (AMD EPYC).", "Together these used 193 vCPU-hours.", "Its runs, timed or not, include those on the perfect crystal, but not any shared ones behind its element's energy."]}}